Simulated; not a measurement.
{"formula": "Ce4Y2O11", "space_group": "P-4m2", "property": "refractive index and optical absorption", "method": {"name": "r²SCAN by independent particles, moved to HSE06's gap, without excitons, local fields, phonons or spin–orbit coupling", "program": "dft", "known_error": "In our tests on 54 crystals with direct gaps over 1.2 eV, it missed the refractive index measured below the gap by 3% on average, while Abbe numbers were about a quarter too high, and absorption near the edge was often only half the measured."}, "notes": ["r²SCAN misplaces the f levels of Ce, so the transitions from or to them are unreliable.", "The onsets share the error of HSE06's gap. In our three tests on gaps that end in an empty f level, HSE06 without spin–orbit coupling lay 0 to 1.1 eV above the measured optical gap.", "The remaining notes are on the crystal's structure and ground state.", "The gap in r²SCAN is typically 20 to 30% too narrow, by our tests."], "caution": "Some of these results are doubtful; see the notes after them.", "structure": {"cell": {"a": 3.836, "c": 16.219}, "sites": [["Ce", "2g", 0, 0.5, 0.0839], ["Ce", "2g", 0, 0.5, 0.7479], ["Y", "2g", 0, 0.5, 0.408], ["O", "1a", 0, 0, 0], ["O", "1b", 0.5, 0.5, 0], ["O", "1c", 0.5, 0.5, 0.5], ["O", "2e", 0, 0, 0.1723], ["O", "2e", 0, 0, 0.3481], ["O", "2f", 0.5, 0.5, 0.1639], ["O", "2f", 0.5, 0.5, 0.3269]], "relaxed_in": "r²SCAN", "starting_structure": "a calculated one from the Materials Project"}, "values": {"refractive_index_at_long_wavelengths": 2.24, "electronic_permittivity": 5.02, "refractive_index_at_589_nm": 2.35, "refractive_index_at_589_nm_by_polarisation": {"across c": 2.36, "along c": 2.32}, "birefringence_at_long_wavelengths": 0.033, "birefringence_at_589_nm": 0.038, "abbe_number": 15, "onset_of_direct_absorption_at_1_per_μm_eV": 3.62, "onset_above_band_gap_eV": 0.13, "onset_of_direct_absorption_at_10_per_μm_eV": 3.78, "direct_absorption_at_589_nm_per_μm": 0, "efficiency_of_an_ideal_solar_cell_0.5_μm_thick_by_direct_absorption_percent": 0.8}, "ground_state": {"method": "r²SCAN", "program": "dft", "energy_above_hull_meV_per_atom": 63, "magnetic_order": "none"}, "notes_on_the_results": {"notes": ["Every transition is moved up by 1.34 eV, which makes the least direct gap 3.50 eV, as in HSE06. That is also its band gap.", "The transition across r²SCAN's least direct gap, at X, is forbidden or nearly so: its Kane energy 2|p|²/m is under 0.01 eV. No transition at that point up to 3.0 eV higher has a mean Kane energy of 1 eV.", "The polarisations' onsets lie close together: their spread, from where one reaches 1 per μm to where all do, is 0.07 eV.", "Up to 10 eV, the mean ε₂, smoothed by 0.1 eV, has peaks of 7.6 at 4.2 eV and 3.3 at 9.0 eV.", "Spin–orbit coupling, which is left out, narrows the band gap by 0.08 eV, and may move the onsets by as much."]}, "run_times": {"this_property": ["HSE06 single point with band energies (17 atoms, 36 k-points, bands at 4 k-points): 2.0 min on 16 vCPUs (Intel Xeon).", "r²SCAN single point with independent-particle optics (17 atoms, 64 k-points, 16-point k-mesh for the optics, 178 bands, k·p interpolation between the k-points): 95 s on 4 vCPUs (Intel Xeon).", "r²SCAN single point with independent-particle optics (17 atoms, 64 k-points, 1 k-point for the optics, 83 empty bands): 45 s on 4 vCPUs (Intel Xeon).", "Together these used 42 vCPU-minutes."]}}